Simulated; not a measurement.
{"material": "amorphous Y₄₄Zr₂₅Al₂₂Hf₉ oxide", "family": "amorphous high-κ oxides", "design": {"base": "Y", "second": "Zr", "second_percent": 25, "third": "Al", "third_percent": 22, "fourth": "Hf", "fourth_percent": 9, "nitrogen": 0}, "nominal_atomic_percent": {"Al": 8.24, "Hf": 3.37, "O": 62.55, "Y": 16.48, "Zr": 9.36}, "method": "The learned potential PET-MAD-S 1.6 cooled 6 melts of about 98 atoms (starting temperature 3900 to 4400 K) at 87 to 96 K/ps, with its pressure corrected to DFT's, to 45% of their starting temperature, and then to 300 K in a few ps. r²SCAN+rVV10 then relaxed each glass's atoms and volume at 0 K. Springs kept the hot anions from pairing. So fast a quench leaves more disorder than a real glass has, and the composition may really crystallise or unmix. VASP then calculated the cells in r²SCAN+rVV10 at one k-point, without spin. A cell counts as relaxed if no force is over 0.15 eV/Å. A learned potential proposes how the ions follow a strain or a field, and directions in which it slides are pinned. That can leave one cell's modulus a fifth too high. The moduli are Voigt's averages, an upper bound. Neighbours are counted within 1.32 times the cation's usual distance to its three nearest anions, and their means are over the cations. The mean bond length averages each kind of bond's median. The formation energy is from the elements' crystals and molecules, whose runs had their own cutoff and k-meshes, with no correction. The electrons' responses are plain r²SCAN's. The spectrum is of independent electrons on a finer mesh, with the empty bands raised by HSE06's shift. Tauc's line is fitted where α is 30,000 to 200,000 per cm, and no gap is given where it ends well below the cells' lowest transitions. The index is at 633 nm, from ε∞ in a finite field, with that spectrum's dispersion.", "check_against_measurements": {"summary": "Against measurements on dense films and bulk glasses of oxides and oxynitrides, this method's mean error, and its root-mean-square error in a change, were: density 1% low and 5% (45 cases); Young's modulus 18% low and 21% (29 cases); index 1% high and 3% (34 cases); dielectric constant κ 3% low and 37% (76 cases); Tauc gap 13% low and 23% (31 cases, and 1 with no value). Over amorphous materials of all sorts, they were 1% high and 2% for 50 bond lengths, and 1% high and 13% for 53 coordination numbers. No formation energy or thermal conductivity was compared.", "properties": {"density": {"bar": "met", "least_change_taken_as_resolved": "12%"}, "Young's modulus": {"bar": "missed, with an error in a change of 21% (23% among films), against a bar of 11% and 64% for predicting no change", "least_change_taken_as_resolved": "26%"}, "refractive index": {"bar": "missed, with an error in a change of 4.1% among films, against a bar of 3.5% and 19% for predicting no change", "least_change_taken_as_resolved": "7%"}, "dielectric constant κ": {"bar": "missed, with an error in a change of 37% (45% among films), against a bar of 15% and 90% for predicting no change", "least_change_taken_as_resolved": "57%"}, "Tauc gap": {"bar": "missed, with an error in a change of 23%, against a bar of 9% and 39% for predicting no change", "least_change_taken_as_resolved": "26%"}, "mean bond length": {"bar": "missed, with an error in a change of 2.7% among films, against a bar of 2% and 22% for predicting no change", "least_change_taken_as_resolved": "4%"}, "mean coordination number": {"bar": "missed, with an error in a change of 13% (15% among films), against a bar of 10% and 69% for predicting no change", "least_change_taken_as_resolved": "17%"}}}, "density_g_per_cm3": {"mean": 5.407, "standard_error": 0.09, "cells": 6}, "youngs_modulus_gpa": {"mean": 135.193, "standard_error": 4.249, "cells": 6}, "refractive_index": {"mean": 1.991, "standard_error": 0.012, "cells": 4}, "static_dielectric_constant": {"mean": 17.585, "standard_error": 1.166, "cells": 4}, "tauc_gap_ev": {"mean": 5.449, "standard_error": 0.053, "cells": 4}, "mean_coordination": {"mean": 6.158, "standard_error": 0.12, "cells": 6}, "mean_bond_length_angstrom": {"mean": 2.167, "standard_error": 0.007, "cells": 6}, "formation_energy_ev_per_atom": {"mean": -3.672, "standard_error": 0.009, "cells": 6}, "reuss_lower_bound_on_youngs_modulus_gpa": 124.541, "neighbours": {"Al": {"O": {"number": 4.633, "median_distance_angstrom": 1.805}}, "Hf": {"O": {"number": 6.4, "median_distance_angstrom": 2.115}}, "O": {"Al": {"number": 0.615, "median_distance_angstrom": 1.805}, "Hf": {"number": 0.347, "median_distance_angstrom": 2.115}, "Y": {"number": 1.775, "median_distance_angstrom": 2.319}, "Zr": {"number": 0.951, "median_distance_angstrom": 2.135}}, "Y": {"O": {"number": 6.753, "median_distance_angstrom": 2.319}}, "Zr": {"O": {"number": 6.382, "median_distance_angstrom": 2.135}}}, "spectrum": {"note": "Near and below the gap it includes the defect states that so fast a quench leaves.", "photon_energy_ev": [4.4, 4.9, 5.4, 5.9, 6.4, 6.9, 7.4, 7.9, 8.4], "epsilon_2": [0.0, 0.0, 0.028, 0.306, 1.207, 2.351, 3.34, 4.026, 4.569]}, "notes_on_the_results": {"remarks": ["HSE06's highest filled and lowest empty levels at Γ, which may be a defect's, lie 5.17, 5.45, 5.27, 5.16 eV apart in the cells. It puts the six levels on each side of the gap 1.12 eV further apart, on average, than r²SCAN does.", "Tauc's line is fitted to the cells' mean r²SCAN spectrum of independent electrons, raised by that much, where α is 30,000 to 200,000 cm⁻¹. α first reaches 10,000 cm⁻¹ at 5.60 eV and 100,000 cm⁻¹ at 6.25 eV.", "The cells' own indices are 2.017, 1.966, 1.975, 2.006, and those cells' mean density is 5.315 g/cm³."]}, "run_times": ["melt and quench on the learned potential PET-MAD-S 1.6 (with VASP's single points, to correct its pressure), 6 runs (96 to 101 atoms): 5,768 to 7,948 s each on 4 vCPUs (AMD EPYC).", "r²SCAN+rVV10 relaxation in VASP, 6 runs (96 to 101 atoms): 329 to 530 s each on 16 vCPUs (AMD EPYC, Intel Xeon).", "r²SCAN response to a field in VASP, 4 runs (96 to 99 atoms): 1,444 to 2,175 s each on 16 vCPUs (AMD EPYC).", "r²SCAN+rVV10 force constants in VASP, 4 runs (96 to 99 atoms): 521 to 623 s each on 16 vCPUs (AMD EPYC).", "r²SCAN+rVV10 elastic constants in VASP, 6 runs (96 to 101 atoms): 805 to 1,355 s each on 16 vCPUs (AMD EPYC).", "HSE06 levels in VASP, 4 runs (96 to 99 atoms): 210 to 336 s each on 16 vCPUs (AMD EPYC).", "r²SCAN optical spectrum in VASP, 4 runs (96 to 99 atoms): 476 to 805 s each on 16 vCPUs (AMD EPYC, Intel Xeon)."]}